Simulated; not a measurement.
{"formula": "Rb3Ce2NpS6", "space_group": "C2/m", "property": "Mössbauer parameters", "of": {"nucleus": "237Np"}, "method": {"name": "r²SCAN+rVV10", "program": "dft", "known_error": "In our tests its isomer shifts missed 6 measured ones by 6 mm/s on average, of a range of 92."}, "notes": ["The parameters are for atoms at rest. They are calculated with harder PAW data than usual. Velocities are for the γ ray of 59.54 keV. The coupling is eQVzz, for the ground level's tabulated quadrupole moment Q of +3886 mb (Stone, IAEA, INDC(NDS)-0833, 2021).", "The isomer shift is against NpAl₂, from the density at the nucleus by a straight line that is fitted to the measured shifts of 6 sites. So few sites, of which only one is in a metal, make the known error itself unsure. The one of Np(VI) was missed by 16 mm/s when it was left out of the fit. We haven't compared this nucleus's calculated couplings with measured ones.", "Spin–orbit coupling is left out, which can move the gradients at and beside Ce and Np. In our tests it moved some heavy elements' by next to nothing, and Bi's in Bi₂Se₃ by over half.", "The gradients are those of the magnetic state, whose order, uneven filling of the orbitals or slight distortion can give a site a gradient or an asymmetry that the structure's symmetry forbids.", "The remaining notes are on the crystal's structure and ground state.", "r²SCAN leaves the 4f electron of trivalent Ce at the Fermi level, which can make an insulator a metal. A partly filled 4f shell has several states in r²SCAN, and a calculation can end in one that is up to 0.1 eV per atom above the lowest.", "A partly filled 5f shell has several states in r²SCAN, and a calculation can end in one that is up to 0.1 eV per atom above the lowest, with another gap and another ranking of the magnetic orders.", "The ground state's moments on neptunium are the spins alone, without the orbital moments that spin–orbit coupling brings. The real moments on neptunium, and their order, may be quite different, or they may vanish.", "r²SCAN puts the filled 5f levels of neptunium too high and the empty ones too low, so the real gap may be much wider than r²SCAN's.", "r²SCAN+rVV10 can choose the wrong magnetic order, or give one to a crystal that really has none."], "caution": "The crystal's structure or ground state is in some doubt; see the notes after the results.", "values": {"sites": {"Np": {"isomer_shift_mm_per_s": 23, "quadrupole_coupling_mm_per_s": null}}}, "structure": {"cell": {"a": 7.308, "b": 12.658, "c": 7.982, "beta": 107.72}, "sites": [["Rb", "2a", 0, 0, 0], ["Rb", "4g", 0, 0.3323, 0], ["Ce", "4h", 0, 0.1662, 0.5], ["Np", "2d", 0, 0.5, 0.5], ["S", "4i", 0.2366, 0, 0.699], ["S", "8j", 0.2314, 0.3353, 0.6985]], "relaxed_in": "r²SCAN+rVV10", "starting_structure": "a calculated one from the Alexandria database"}, "ground_state": {"method": "r²SCAN+rVV10", "program": "dft", "energy_above_hull_meV_per_atom": 0, "magnetic_order": "ferromagnetic", "kind_of_order_is_decided_in_this_method": false}, "notes_on_the_results": {"notes": ["At Np the calculation gives a quadrupole coupling eQVzz of +25.87 mm/s, from Vzz = +13.2 at 54° to its shortest bond (to S) and η = 0.33, with Vzz in 10²¹ V/m².", "No quadrupole coupling is given as a value, since the f shell may be partly filled, and this calculation can't be relied on for which of its orbitals are filled.", "No hyperfine field is given, since at Np it usually comes mostly from the 5f electrons' orbital moment, which needs spin–orbit coupling.", "The remaining notes are on the crystal's structure and ground state.", "The magnetic order is undecided, since the runs disagree on how the lowest states rank.", "The magnetic order is in doubt, since the runs that ranked the orders may have filled the orbitals differently."]}, "run_times": {"this_property": ["r²SCAN+rVV10 single point with electric field gradients (12 atoms, 5×5×5 k-mesh, spin-polarised, 800 eV cutoff): 28 min on 16 vCPUs (Intel Xeon)."]}}